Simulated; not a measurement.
{"formula": "Rb3VTe3Se", "space_group": "R3m", "property": "effective masses", "method": {"name": "r²SCAN+rVV10 without spin–orbit coupling or phonons, as the bare bands' conductivity masses, averaged over each edge's carriers at 300 K", "program": "The DFT code and BoltzTraP2 26.3.1", "known_error": "In our tests against HSE06 with spin–orbit coupling, r²SCAN's mean masses were 8% off for the electrons of 12 semiconductors and 13% off for the holes of nine, which were mostly too light."}, "notes": ["A carrier's mass is the harmonic mean over directions.", "The distance to the next band is the least at one k-point, among the states within 0.1 eV of the edge.", "Spin–orbit coupling on its heavy atoms can change the masses markedly.", "Coordinates of k are in the reciprocal axes of the conventional cell.", "The remaining notes are on the crystal's structure and ground state.", "Without spin–orbit coupling, a narrow gap in r²SCAN+rVV10 of a compound of Sb, Te, Hg or Tl can be too wide as well as too narrow."], "values": {"electron_mass_mₑ": 1.4, "electron_masses_by_direction_mₑ": {"in the ab plane": 1.2, "along c": 2.1}, "electron_density_of_states_mass_mₑ": 2.2, "effective_density_of_conduction_states_at_300_K_per_cm3": 8.3e+19, "conduction_bottom_at": "zone-boundary point k = (0, 1, 0.5)", "distance_to_the_next_conduction_band_eV": 0.0, "hole_mass_mₑ": 0.89, "hole_masses_by_direction_mₑ": {"in the ab plane": 0.68, "along c": 2.2}, "hole_density_of_states_mass_mₑ": 0.95, "effective_density_of_valence_states_at_300_K_per_cm3": 2.3e+19, "valence_top_at": "zone-boundary point k = (0, 1, 0.5)", "distance_to_the_next_valence_band_eV": 0.23}, "structure": {"cell": {"a": 12.266, "c": 7.2}, "sites": [["Rb", "9b", 0.1537, 0.8463, 0], ["V", "3a", 0, 0, 0.626], ["Te", "9b", 0.1128, 0.8872, 0.515], ["Se", "3a", 0, 0, 0.9373]], "relaxed_in": "r²SCAN+rVV10", "starting_structure": "a calculated one from the Open Quantum Materials Database"}, "ground_state": {"method": "r²SCAN+rVV10", "program": "dft", "energy_above_hull_meV_per_atom": 70, "magnetic_order": "none"}, "notes_on_the_results": {"notes": ["Two bands meet at the conduction bottom, to within 5 meV."]}, "run_times": {"this_property": ["r²SCAN+rVV10 single point with band energies (8 atoms, 80 k-points, bands at 32 k-points): 29 s on 4 vCPUs (Intel Xeon).", "r²SCAN+rVV10 single point with band energies, 4 runs (8 atoms, 80 k-points): from 20 s (bands at 125 k-points) to 27 s (bands at 320 k-points) on 16 vCPUs (Intel Xeon), summing to 93 s.", "BoltzTraP2, band interpolation and Boltzmann transport (8 atoms, 5 bands, 242 irreducible k-points): 4 s on 4 vCPUs (AMD EPYC).", "Together these used 27 vCPU-minutes."]}}